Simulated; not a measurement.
{"molecule": "TiCpMe2", "what": "The cross section and rate for the ionisation of (cyclopentadienyl)dimethyltitanium by electrons, with its polarisability, in the gas", "formula": "C7H11Ti", "ligands": {"Cp": "cyclopentadienyl", "Me": "methyl"}, "about": "Each species is calculated as one molecule in vacuum, in its lowest form found. Molecules are chosen to fill series, and some have never been made.", "series": ["The ions of MCpMe2, in the gas", "The ions of TiCpX2, in the gas", "The ions of TiCpₙMe2, in the gas", "The ions of TiCp₃₋ₙMeₙ, in the gas", "The ions of TiCpMeₙ, in the gas"], "method": {"structure": "The lowest form found of the neutral, a doublet, from starts that the learned potential OrbMol-v2 proposed. It was relaxed in ωB97X-D3(BJ), in PySCF.", "cross_section": "The binary-encounter-Bethe (BEB) model of Kim and Rudd (Phys. Rev. A 50, 3954), a formula with no fitted constant, on the binding and kinetic energies of Hartree–Fock orbitals from PySCF 2.15.1. Those are in def2-TZVP. The level with the largest share (57%) of the orbital that ωB97X-D3(BJ)'s ion lacks is moved to ωB97M-V's vertical ionisation energy, as is any that lies above that, and the others keep Hartree–Fock's energies, which are often too deep. The rates depend strongly on those levels, so they're rougher than the peak. It's the total over all the ions that a collision gives, but leaves out excitation followed by autoionisation. Orbitals of like energies are listed together. Atoms beyond Ne have that basis uncontracted, and SBKJC core potentials, after Huo and Kim (Chem. Phys. Lett. 319, 576). Ionisation from those cores is left out.", "on_G₀W₀'s_levels": "The same sum, on ωB97X-D3(BJ)'s orbitals in that basis, with their binding energies from PySCF's G₀W₀ (density-fitted, by analytic continuation), and with no level moved. Each estimates a band of the photoelectron spectrum, without spin–orbit coupling, though beyond about 20 eV a real band often breaks up into satellites. Levels that DFT puts deeper than 40 eV only keep DFT's energies, and are marked so. A level's make-up is Löwdin's, in the free atoms' orbitals. Each spin has levels of its own, which only roughly stand for the ion's multiplets.", "dipole_and_polarisability": "ωB97M-V without its VV10 term, in PySCF, with all electrons in x2c-TZVPPall and diffuse functions. The polarisability is the electronic part alone, from the dipole in small static fields."}, "checks_against_measurements": ["On 1 measured peak cross section of a transition metal's compound, BEB on Hartree–Fock's levels is off by 0.30 Å² (2.0%), but that is too few to judge. BEB on G₀W₀'s levels is off by 9.7%.", "The rates, and the cross sections away from the peak, aren't checked.", "On 23 measured first photoelectron bands of transition metals' compounds (mostly closed shells), G₀W₀ is off by a mean of 0.25 eV (2.6%) and at most 0.7 eV, which passes the limit of 5% that was set beforehand. Their deeper levels aren't checked.", "On 16 measured polarisabilities (of hydrides, halides, three metallocenes and OsO4), ωB97M-V is off by a mean of 0.31 Å³ (3.6%), which passes the limit of 6% that was set beforehand, as do its trends. It had no case like this one, so this counts as unchecked."], "vertical_ionisation_energy_eV": {"ωB97M-V": 7.0, "PBE0-D3(BJ)": 6.86, "r²SCAN-D4": 6.69, "B2GP-PLYP-D3(BJ)": 6.75, "CCSD(T)": 6.88}, "Hartree–Fock_orbitals_[binding_eV,kinetic_eV,electrons]": [[9.3, 30.0, 2], [9.6, 31.0, 2], [9.8, 41.4, 1], [10.0, 39.7, 2], [10.3, 32.1, 1], [11.9, 89.4, 1, "moved to the ionisation energy"], [13.9, 24.9, 6], [14.1, 25.0, 2], [14.7, 36.6, 4], [15.1, 26.2, 2], [15.4, 34.1, 4], [19.6, 26.1, 2], [20.5, 35.7, 4], [24.0, 32.7, 4], [26.6, 41.4, 4], [32.3, 38.7, 2], [48.4, 65.5, 2], [49.8, 65.7, 2], [51.4, 65.7, 2], [79.2, 37.2, 1], [81.1, 37.2, 1], [305.4, 435.9, 14]], "BEB_cross_section_Å²": {"8 eV": 0.0694, "10 eV": 0.404, "12 eV": 1.63, "15 eV": 3.63, "20 eV": 8.11, "30 eV": 14.5, "50 eV": 19.6, "70 eV": 20.7, "100 eV": 20.1, "200 eV": 15.9, "500 eV": 9.36, "1000 eV": 5.68}, "its_peak": {"eV": 73, "Å²": 20.7}, "BEB_rate_coefficient_for_Maxwellian_electrons_m³_per_s": {"kT = 2 eV": {"value": 8.2e-16, "with_the_methods'_highest_and_lowest_ionisation_energies": [8.2e-16, 8.7e-16]}, "kT = 3 eV": {"value": 5.5e-15, "with_the_methods'_highest_and_lowest_ionisation_energies": [5.5e-15, 5.6e-15]}, "kT = 5 eV": {"value": 3.1e-14, "with_the_methods'_highest_and_lowest_ionisation_energies": [3.1e-14, 3.2e-14]}, "kT = 10 eV": {"value": 1.5e-13, "with_the_methods'_highest_and_lowest_ionisation_energies": [1.5e-13, 1.5e-13]}}, "on_G₀W₀'s_levels": {"G₀W₀_levels_[binding_eV,kinetic_eV,electrons,make-up]": [[7.2, 82.0, 1, "73% Ti 3d"], [8.9, 33.6, 2, "90% C 2p"], [9.3, 34.6, 2, "87% C 2p"], [9.3, 38.9, 2, "71% C 2p"], [9.4, 45.9, 2, "64% C 2p, 28% Ti 3d"], [13.1, 25.8, 6, "58% C 2p, 38% H 1s"], [13.4, 36.9, 4, "77% C 2p"], [13.5, 26.0, 4, "74% C 2p"], [14.0, 35.1, 4, "70% C 2p, 27% H 1s"], [17.8, 26.5, 2, "56% C 2p, 30% H 1s"], [18.2, 36.6, 4, "49% C 2p, 25% C 2s"], [21.0, 33.7, 4, "52% C 2s, 42% H 1s"], [22.7, 42.2, 4, "55% C 2s, 29% C 2p"], [27.2, 39.5, 2, "63% C 2s, 24% C 2p"], [42.8, 64.9, 3, "98% Ti 3p", "DFT's"], [43.8, 65.1, 3, "98% Ti 3p", "DFT's"], [68.6, 36.8, 2, "96% Ti 3s", "DFT's"], [279.4, 435.5, 14, "99% C 1s", "DFT's"]], "BEB_cross_section_Å²": {"8 eV": 0.0556, "10 eV": 0.657, "12 eV": 1.98, "15 eV": 4.65, "20 eV": 9.73, "30 eV": 16.9, "50 eV": 22.3, "70 eV": 23.3, "100 eV": 22.5, "200 eV": 17.7, "500 eV": 10.3, "1000 eV": 6.24}, "its_peak": {"eV": 71, "Å²": 23.3}, "BEB_rate_coefficient_for_Maxwellian_electrons_m³_per_s": {"kT = 2 eV": 1e-15, "kT = 3 eV": 6.7e-15, "kT = 5 eV": 3.8e-14, "kT = 10 eV": 1.8e-13}, "agreement": "Its first level, at 7.20 eV, is 3% above ωB97M-V's vertical ionisation energy. Its peak is 12% above that on Hartree–Fock's levels, and its rate at kT = 3 eV is 23% above theirs."}, "in_ωB97M-V": {"dipole_moment_D": 1.19, "mean_polarisability_Å³": 17.1}, "atoms_in_ωB97X-D3(BJ)_Å": "Ti 0.000 0.000 0.000; C 1.070 1.214 -1.744; C 1.988 0.263 -1.229; C 2.259 0.609 0.122; C 1.496 1.763 0.443; C 0.767 2.137 -0.715; H 0.640 1.213 -2.746; H 2.416 -0.579 -1.774; H 2.913 0.065 0.803; H 1.479 2.275 1.406; H 0.063 2.966 -0.789; C -1.961 0.182 -0.748; H -2.225 0.968 -1.471; H -2.620 0.295 0.137; H -2.211 -0.798 -1.203; C 0.276 -1.520 1.440; H 0.561 -1.122 2.430; H 1.035 -2.272 1.159; H -0.692 -2.048 1.558", "run_times": ["ωB97X-D3(BJ) relaxations of a neutral species, with its vibrations, and its single points in four functionals and with spin–orbit coupling, and its ions at that structure, its Hartree–Fock orbitals and its dipole in small fields, in PySCF (19 atoms): 1,789 s on 8 vCPUs (AMD EPYC).", "ωB97X-D3(BJ) single points of a neutral and its cation, with the neutral's Hartree–Fock orbitals and G0W0 levels, in PySCF (19 atoms): 298 s on 8 vCPUs (Intel Xeon)."]}